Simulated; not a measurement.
{"formula": "SrCrTeO6", "space_group": "P-31c", "property": "refractive index and optical absorption", "method": {"name": "r²SCAN by independent particles, moved to HSE06's gap, without excitons, local fields, phonons or spin–orbit coupling", "program": "dft", "known_error": "We have no test on magnets, and in our tests on 54 other crystals with direct gaps over 1.2 eV, it missed the refractive index measured below the gap by 3% on average."}, "notes": ["The onsets share the error of HSE06's gap. In our tests on 44 magnetic insulators of 3d metals, HSE06 missed the measured gap, mostly an edge of absorption, by 0.7 eV on average, and was usually too wide.", "The remaining notes are on the crystal's structure and ground state.", "r²SCAN can choose the wrong magnetic order, or give one to a crystal that really has none."], "caution": "Some of these results are doubtful; see the notes after them.", "structure": {"cell": {"a": 5.118, "c": 10.789}, "sites": [["Sr", "2b", 0, 0, 0], ["Cr", "2c", "1/3", "2/3", 0.25], ["Te", "2d", "2/3", "1/3", 0.25], ["O", "12i", -0.0021, 0.3826, 0.6499]], "relaxed_in": "r²SCAN", "starting_structure": "a calculated one from the Alexandria database"}, "values": {"refractive_index_at_long_wavelengths": 1.93, "electronic_permittivity": 3.72, "refractive_index_at_589_nm": 1.98, "refractive_index_at_589_nm_by_polarisation": {"across c": 2.03, "along c": 1.89}, "birefringence_at_long_wavelengths": 0.162, "birefringence_at_589_nm": 0.199, "abbe_number": 18, "onset_of_direct_absorption_at_1_per_μm_eV": 2.94, "onset_above_band_gap_eV": 0.04, "onset_of_direct_absorption_at_10_per_μm_eV": 3.02, "direct_absorption_at_589_nm_per_μm": 0, "efficiency_of_an_ideal_solar_cell_0.5_μm_thick_by_direct_absorption_percent": 3.4}, "ground_state": {"method": "r²SCAN", "program": "dft", "energy_above_hull_meV_per_atom": 13, "magnetic_order": "antiferromagnetic"}, "notes_on_the_results": {"notes": ["Every transition is moved up by 1.98 eV, which makes the least direct gap 2.94 eV, as in HSE06. The band gap in HSE06 is 2.90 eV, and without phonons nothing is absorbed between the two.", "The transition across r²SCAN's least direct gap is forbidden or nearly so: its Kane energy 2|p|²/m is under 0.01 eV. No transition at that point up to 3.0 eV higher has a mean Kane energy of 1 eV. But absorption is strong just above that gap, so the transition across the least direct gap doesn't describe the edge.", "The polarisations' onsets lie close together: their spread, from where one reaches 1 per μm to where all do, is 0.05 eV.", "Up to 10 eV, the mean ε₂, smoothed, has 5 peaks, of which the lowest in energy and the most prominent are 0.73 at 3.1 eV, 1.5 at 4.5 eV, 3.9 at 6.7 eV and 4.1 at 8.2 eV.", "Sunlight (AM1.5G) offers 2.4 mA/cm² above the band gap of 2.90 eV, of which a film 500 nm thick on a mirror, with no reflection at its front, absorbs 1.4. With only the radiative loss of a perfect absorber with that gap, a film's efficiency would be 3.4%. That is as uncertain as the absorption near the edge.", "The shift exceeds the gap that it corrects, so the strength of the absorption near the edge is uncertain. Where that absorption is strong, the index is uncertain too, even at long wavelengths. In a magnet one shift for all transitions is crude, and those within an ion's own shell, which colour many such crystals, are missing. Its magnetic order, with its orbitals, has less symmetry than the given structure, and so adds to any difference between polarisations. Domains, or warmth, would average that part out. If p, d or f levels of Te form a band edge, spin–orbit coupling mixes them, which can brighten a weak or forbidden transition, though not one that parity forbids.", "The order of its spins splits polarisations that the given structure makes alike, so the spread of the onsets is unsure, and the birefringence may owe something to that order.", "The remaining notes are on the crystal's structure and ground state.", "In its magnetic order, a distortion strains the crystal by up to 1.8% and shifts atoms by up to 0.07 Å, which is averaged out in the structure that is given.", "Without a U, the gap in r²SCAN of a compound with moments on an open d shell can be several times too narrow."]}, "run_times": {"this_property": ["HSE06 single point with band energies (36 atoms, 16 k-points, bands at 5 k-points, spin-polarised): 2.3 min on 16 vCPUs (AMD EPYC).", "r²SCAN single point with independent-particle optics, 2 runs (36 atoms, 90 k-points, spin-polarised): 1.9 min (1 k-point for the optics, 86 empty bands) and 69 min (146 empty bands) on 16 vCPUs (AMD EPYC).", "Together these used 19 vCPU-hours."]}}